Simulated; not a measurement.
{"formula": "Y(SeO3)F", "space_group": "P2_1/m", "property": "point defect", "of": {"defect": "Hf on Y's site"}, "method": {"name": "r²SCAN supercell at one k-point, searched from several starting structures in PBEsol, corrected for its size, and set against HSE06's band edges", "program": "VASP 6.6.1, with our DFT code for the band edges and the permittivity, and pydefect 0.10.1 for the correction", "known_error": "Twenty donors' levels were 0.15 eV from measured ones on average, but the seven deeper than 0.1 eV were 0.4 off and the worst 1.4; formation energies were 0.5 eV off for Schottky and Frenkel pairs, nearly all in halides, and a like calculation of neutral oxygen vacancies was 0.8 eV off."}, "notes": ["Charges from +1 to −1 were calculated, in a supercell of 48 atoms whose images lie 9.6 Å apart. There, at one mean-value k-point, away from Γ, VASP relaxed eleven defect structures with PBEsol, and then, with r²SCAN, the best at each charge that the defect held. A relaxation stops, often at its first step in the second functional, once it is predicted to gain under 4 meV more in the first or 8 meV in the second, and that gain is counted. One that runs out of steps may have up to 50 meV left. The size correction (after Kumagai and Oba) uses a static permittivity of 4.9 to 10.1 by axis.", "Only the nearest neighbours are listed, so longer bonds may be left out.", "The remaining notes are on the crystal's structure and ground state.", "A real form can lie above another if it is made at high pressure or temperature. DFT can also misrank two forms, as r²SCAN puts rutile above anatase, and hcp Co above bcc.", "The gap in r²SCAN is typically 20 to 30% too narrow, by our tests."], "caution": "Some of these results are doubtful; see the notes after them.", "values": {"stable_charges": null, "transition_levels": null, "formation_energy_with_fermi_level_at_valence_band_top_eV": null, "formation_energy_with_fermi_level_in_mid_gap_eV": null}, "structure": {"cell": {"a": 4.387, "b": 7.013, "c": 6.562, "beta": 95.62}, "sites": [["Y", "2e", 0.0397, 0.25, 0.1326], ["Se", "2e", 0.8175, 0.25, 0.6486], ["O", "2e", 0.0777, 0.25, 0.4796], ["O", "4f", 0.0564, 0.574, 0.1806], ["F", "2e", 0.5392, 0.25, 0.1412]], "relaxed_in": "r²SCAN", "starting_structure": "a calculated one from the Materials Project"}, "ground_state": {"method": "r²SCAN", "program": "our DFT code", "energy_above_hull_meV_per_atom": 11, "magnetic_order": "none"}, "notes_on_the_results": {"notes": ["The band edges are HSE06's, by our DFT code, 5.5 eV apart. Aligned by the mean electrostatic potential, HSE06's valence-band top lies 0.60 eV below r²SCAN's, and its conduction-band bottom 0.46 eV above r²SCAN's, whose gap is 4.44 eV with the supercell's settings. Unless it is said below, a deep level stays put while those edges move, so its depth changes by that edge's shift.", "The defect's levels aren't settled, since at a charge of −1 the whole cell rearranged. Started from the same rearrangement, the perfect supercell gains nothing that matters in PBEsol, so the rearrangement is the defect's own, and reaches too far for this cell.", "The study goes on without counting those runs of the defect, so none of the numbers below is settled. As the Fermi level rises through the gap, the defect's charge goes from +1 to 0, then −1. (+1/0) lies 3.64 eV above the valence-band top and 1.86 eV below the conduction-band bottom. (0/−1) lies 3.71 eV above the valence-band top and 1.78 eV below the conduction-band bottom. A missing state could only deepen the donor level.", "At a charge of +1, it has 2 F at 2.03 Å and 5 O at 2.11 to 2.25 Å, where Y had 2 F at 2.19 Å and 5 O at 2.27 to 2.40 Å. At a charge of 0, with one unpaired electron and 55% of the atoms' spin on one Se, it has 5 O at 1.97 to 2.29 Å and 2 F at 2.05 Å, where Y had 2 F at 2.19 Å and 5 O at 2.27 to 2.40 Å. At a charge of −1, it has 5 O at 1.88 to 2.35 Å and 2 F at 2.07 Å, where Y had 2 F at 2.19 Å and 5 O at 2.27 to 2.40 Å, and lies 0.3 Å off the site, and one Se atom has moved 0.9 Å off its site.", "Formation energy, not settled: 1.08 eV with the Fermi level in mid-gap (−1.67 eV at the valence-band top and 0.19 eV at the conduction-band bottom), under the conditions of growth that favour the defect most, with chemical potentials, counted from the elements at 0 K, of −8.96 eV for Hf and −8.81 eV for Y, in equilibrium with elemental Se, solid YF₃ from the Materials Project, solid Y₃(SeO₃)₄F (structure by analogy), solid HfO₂ from the Materials Project and solid Hf(SeO₃)₂ (structure by analogy). Where the energy is below zero, the defect would form until it had moved the Fermi level. These energies put the crystal 11 meV per atom above its competing phases of other formulas, which is within the functional's error, so it is taken as level with them, which narrows the chemical potentials' range or fixes them.", "At a charge of 0 the defect can capture a hole from the valence-band top, which frees 3.64 eV. Its luminescence isn't settled, since its levels aren't, so these numbers are only for information. The atoms then move, by 4.9 amu^½ Å in mass-weighted distance, and give 2.27 eV to phonons, so the emission peaks at 1.38 eV. Of that relaxation, 0.40 eV is the correction for the cell's size, mostly for the ions' polarisation beyond it. The motion and its forces are only those within the cell. By the forces that set off that motion, the phonons' mean energy is 43 meV, and so the Huang–Rhys factor is 53. That makes the band 0.73 eV wide at half its height in the cold, and 0.89 eV at 300 K. The two states' parabolas cross 0.21 eV up, which is the classical barrier to capture without light. Any error in HSE06's gap passes into these energies.", "At a charge of −1 at least one starting structure didn't settle, or rearranged the whole cell, and is left out. Where Hf has a partly filled d or f shell, its levels are less sure, since r²SCAN misplaces such a shell.", "These further numbers aren't settled. Another state at a charge of −1 isn't counted, since the whole cell rearranged. If it is counted, then by r²SCAN's own states, at +1, 0 and −1, (+1/−1) lies 1.93 eV below the conduction-band bottom.", "The remaining notes are on the crystal's structure and ground state.", "Another structure of this formula, one from the Materials Project in space group P2_1/c, lies 7 meV per atom below the crystal."]}, "run_times": {"this_property": ["Our DFT code, r²SCAN single point (12 atoms, 48 k-points): 6 s on 4 vCPUs (Intel Xeon 6975P-C).", "Our DFT code, HSE06 single point with band energies (12 atoms, 24 k-points, bands at 3 k-points): 42 s on 16 vCPUs (Intel Xeon).", "Our DFT code, r²SCAN single point with band energies (12 atoms, 84 k-points, bands at 4 k-points): 10 s on 4 vCPUs (Intel Xeon 6975P-C).", "Our DFT code, r²SCAN DFPT Γ-point phonons, permittivity and Born charges with their ground state (12 atoms, 48 k-points, further k-points of its own for the field's response): 40 s on 4 vCPUs (AMD EPYC 9R45).", "pydefect, finite-size charge corrections, 13 runs: 2 to 3 s each on 4 vCPUs, summing to 27 s.", "Its runs, timed or not, include those on the perfect crystal, and any on an element, but not those behind its hull of competing phases."]}}